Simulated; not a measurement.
{"property": "XPS core-level shifts at a defect", "host": "diamond", "formula": "C", "space_group": "Fd-3m", "defect": "Al on a site of C next to B on a site of C", "symbol": "Al_C–B_C(0)", "charge": 0, "series": ["Core-level shifts of Al in diamond", "Core-level shifts of the host's atoms around a guest on a site of C next to B on a site of C in diamond"], "method": "Every value is calculated by DFT, and not measured, in the plane-wave PAW program VASP 6.6.1. The cell has 216 sites, on a lattice from r²SCAN in our DFT code, with one mean-value k-point, a cutoff of 410 eV and the PAW files Al_GW, B_GW and C. The start is the lowest state of this charge in an earlier search of many sites, shapes and spins, in r²SCAN and HSE06. Its relaxation is in the meta-GGA r²SCAN, as a closed shell. That state's bonds, charges and core levels are used to choose at most three atoms, within 5.5 Å of the defect. On that structure, r²SCAN, the screened hybrid HSE06 and the GGA PBEsol give each one's binding energy as the difference of two total energies (ΔSCF), without and with a whole core hole. Its electron leaves the cell, the valence electrons relax, and the atoms and the other core electrons are held. The hole has no spin, and there is no spin–orbit coupling. Such an energy holds a constant of the PAW file, so only its shift is given, from a reference in the same supercell. Our own code aligns each cell with the perfect one by its far atoms' core levels, and takes out the potential of a charged defect's images, as Kumagai and Oba's point charges (Phys. Rev. B 89, 195205) in the crystal's calculated static permittivity. The warm-ups start from neutral atoms' density, which in a charged cell draws a harmless warning from VASP's mixer (BRMIX).", "definitions": "A positive shift is to a higher binding energy. It's that between two peaks of one sample, with one Fermi level, in the limit of few defects. A defect that moves the Fermi level also moves all the peaks together, which isn't counted. A charged defect's own potential is counted, with no screening by free carriers or by a nearby defect of the other sign. The initial-state part is from the Kohn–Sham core level in the ground state, and the screening part is the rest, which is negative where the electrons screen the hole better than at the reference. The final state is the one that an SCF with a closed shell reached, and there are no satellites, widths or intensities. Few atoms lie beside a dilute defect, so a shift doesn't show that its peak could be seen. A small v is a vacancy.", "lab_check": "This method missed its lab check, whose mark was a mean miss of 25%. On 36 shifts of a host's atom with one or two known bonds changed, r²SCAN's mean miss was 0.63 eV, or 56% of the measured shifts' mean size (59% in HSE06 and 52% in PBEsol). Of the 34 that were measured at 0.3 eV or more, it gave 33 the right sign and 1 almost no shift, but it gave the smaller shift of Si–H in silicon the wrong sign. All are lines of O, C, Si, Ge or As, so no metal's line was checked, and none was measured at a lone defect in a bulk crystal. They are of the same bond at a surface, at an interface or in a film, where its strain, screening and charge differ. Our shift was too large in 13 of the 14 where our defect was charged (mostly O–H), and too small in 15 of the 22 where it was neutral. On 6 shifts between two forms of a guest, mostly in heavily doped or implanted samples, r²SCAN's mean miss was 2.55 eV (89%), with every sign right. Most of that miss is from two shifts in SiO₂ between forms of opposite charge, which it made about 2.5 times too large.", "known_error": "In our tests in r²SCAN, a cell about twice as large moved 35 shifts at 16 charged defects by a mean 0.02 eV (1.5% of their mean size) and at most 0.08, and 12 shifts at 6 neutral ones by a mean 0.04 eV (6%) and at most 0.15, at a deep defect in silicon. A cutoff of 600 eV with harder PAW files for the light elements moved 20 shifts by a mean 0.01 eV (0.7%). Like atoms' core levels in the perfect cells differ by up to 0.04 eV, and mostly by under 0.01, so a shift of under 0.1 eV means little. Searching 61 defects again, with three times the random moves, found a lower state at 7 of their 183 stable charges (4%).", "notes": ["With one k-point, atoms that should be alike beside a deep defect in silicon can differ in their places and shifts, and the most shifted of them is the one given. This host has shown the same error.", "In our tests on a few gas molecules, the frozen core of this PAW file for Al put two Al 2p shifts a mean 0.15 eV (12%) off all-electron ΔSCF's in PySCF.", "In our test on one pair of gas molecules, the frozen core of this PAW file for B made the B 1s shift 7% larger than all-electron ΔSCF's in PySCF."], "lines": [{"line": "Al 2p", "atom": "Al1", "which": "the defect's own Al", "neighbours_in_r²SCAN": "3 C at 1.78 Å and 1 B at 1.93 Å", "against": "the line of Al_C(-1) in the same crystal", "shift_eV": {"r²SCAN": 2.36, "HSE06": 2.55, "PBEsol": 2.28}, "agreement_between_methods": "The three methods agree on the sign. They span 0.27 eV, or 11% of their mean size.", "parts_in_r²SCAN_eV": {"initial_state": 2.5, "screening": -0.14}, "alignment_and_images_included_in_r²SCAN_eV": 0.62, "reference_sites_in_r²SCAN": [{"neighbours": "4 C at 1.77 Å"}]}, {"line": "B 1s", "atom": "B2", "which": "the defect's own B", "neighbours_in_r²SCAN": "3 C at 1.52 Å and 1 Al at 1.93 Å", "against": "the line of B_C(-1) in the same crystal", "no_value": {"r²SCAN": "With the core hole, the far atoms feel about half of the usual charge or less, by a rough test of ours. So unless a filled defect level is only polarised, the valence band may have given the defect much of an electron, leaving a hole spread over the cell, whose energy this cell can't give."}}, {"line": "C 1s", "atom": "C6", "which": "the C whose bonds the defect changes most, or one of several such, which is on or near a site of its own, 1.8 Å from the nearest part of the defect", "neighbours_in_r²SCAN": "3 C at 1.50 to 1.52 Å and 1 Al at 1.78 Å", "against": "the line of C in the perfect crystal", "shift_eV": {"r²SCAN": -2.17, "HSE06": -2.2, "PBEsol": -2.08}, "agreement_between_methods": "The three methods agree on the sign. They span 0.12 eV, or 6% of their mean size.", "parts_in_r²SCAN_eV": {"initial_state": -2.2, "screening": 0.03}, "alignment_and_images_included_in_r²SCAN_eV": 0.05, "reference_sites_in_r²SCAN": [{"neighbours": "4 C at 1.54 Å"}]}], "structure_in_r²SCAN": {"shape": "One Al lies on a 4-fold site of C, with 3 C at 1.78 Å and 1 B at 1.93 Å. One B lies 0.48 Å from a 4-fold site of C, with 3 C at 1.52 Å and 1 Al at 1.93 Å. Those two atoms are 1.93 Å apart.", "largest_force_eV_per_Å": 0.03, "triplet_above_the_closed_shell_at_this_structure_and_k_point_eV": 1.67, "nearest_and_most_shifted_atoms": {"columns": "atom, x, y and z (Å from the defect's middle), and initial-state shift (eV; Al 2p, B 1s and C 1s) from its own site in the perfect crystal, or for one of the defect's own atoms from its reference", "rows": ["Al1 0.558 -0.558 0.557 +2.50", "B2 -0.558 0.558 -0.557 +3.81", "C3 -1.186 -0.677 -1.185 -0.13", "C4 0.677 1.186 -1.185 -0.13", "C5 -1.189 1.189 0.675 -0.16", "C6 1.608 -1.607 -0.426 -2.20", "C7 -0.428 -1.606 1.607 -2.17", "C8 1.606 0.429 1.606 -2.16", "C9 -2.082 0.285 -2.081 +0.73", "C10 -0.285 2.083 -2.082 +0.73", "C11 -2.084 2.084 -0.282 +0.70", "C12 -1.171 1.171 -2.960 +0.36", "C13 -2.961 1.172 -1.170 +0.36", "C14 -1.172 2.962 -1.170 +0.36", "C15 0.635 -2.435 -1.213 -0.17", "C16 2.436 -0.634 -1.213 -0.17"]}, "references": {"Al_C(-1)": "One Al lies on a 4-fold site of C, with 4 C at 1.77 Å.", "B_C(-1)": "One B lies on a 4-fold site of C, with 4 C at 1.58 Å."}, "primitive_cell_Å": ["0.0000 1.7799 -1.7799", "-1.7799 -1.7799 0.0000", "0.0000 1.7799 1.7799"], "supercell_matrix": [[-3, 0, 3], [-3, 0, -3], [-3, -6, -3]], "nearest_image_Å": 10.7}, "run_times": ["r²SCAN relaxation in VASP, with core levels and a triplet's single point, 3 runs (216 atoms): 262 to 411 s each on 16 vCPUs (AMD EPYC).", "r²SCAN relaxation of the perfect cell in VASP, with core levels and Bader charges (216 atoms): 156 s on 16 vCPUs (AMD EPYC).", "r²SCAN single point in VASP, and its Bader charges in critic2 (216 atoms): 141 s on 16 vCPUs (AMD EPYC).", "r²SCAN single points without a core hole and with each, in VASP, from a semilocal warm-up, 4 runs (216 atoms): 139 to 389 s each on 16 vCPUs (AMD EPYC, Intel Xeon).", "HSE06 single point without a core hole, in VASP, from a semilocal warm-up, 3 runs (216 atoms): 345 to 492 s each on 16 vCPUs (AMD EPYC).", "HSE06 single point with a core hole, in VASP, from a semilocal warm-up, 4 runs (216 atoms): 319 to 734 s each on 16 vCPUs (AMD EPYC).", "PBEsol single points without a core hole and with each, in VASP, from a semilocal warm-up, 3 runs (216 atoms): 115 to 178 s each on 16 vCPUs (AMD EPYC).", "PBEsol single point without a core hole, in VASP, from a semilocal warm-up (216 atoms): 80 s on 16 vCPUs (AMD EPYC)."]}